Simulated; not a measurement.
{"formula": "Sc2SeS2", "space_group": "Immm", "property": "point defect", "of": {"defect": "Cl on S's site"}, "method": {"name": "r²SCAN supercell at one k-point, searched from several starting structures in PBEsol, corrected for its size, and set against HSE06's band edges", "program": "VASP 6.6.1, with our DFT code for the band edges and the permittivity, and pydefect 0.10.1 for the correction", "known_error": "Twenty donors' levels were 0.15 eV from measured ones on average, but the seven deeper than 0.1 eV were 0.4 off and the worst 1.4; formation energies were 0.5 eV off for Schottky and Frenkel pairs, nearly all in halides, and a like calculation of neutral oxygen vacancies was 0.8 eV off."}, "notes": ["Charges from +1 to −1 were calculated, in a supercell of 50 atoms whose images lie 10.9 Å apart. There, at one mean-value k-point, away from Γ, VASP relaxed ten defect structures with PBEsol, and then, with r²SCAN, the best at each charge that the defect held. A relaxation stops, often at its first step in the second functional, once it is predicted to gain under 4 meV more in the first or 8 meV in the second, and that gain is counted. One that runs out of steps may have up to 50 meV left. The size correction (after Kumagai and Oba) uses a static permittivity of 15 to 22 by axis.", "Only the nearest neighbours are listed, so longer bonds may be left out.", "The remaining notes are on the crystal's structure and ground state.", "The gap in r²SCAN is typically 20 to 30% too narrow, by our tests."], "caution": "Some of these results are doubtful; see the notes after them.", "structure": {"cell": {"a": 3.765, "b": 5.112, "c": 11.86}, "sites": [["Sc", "4i", 0, 0, 0.1631], ["Se", "2b", 0, 0.5, 0.5], ["S", "4j", 0.5, 0, 0.3098]], "relaxed_in": "r²SCAN", "starting_structure": "a calculated one, made by putting other elements into a structure from the Materials Project or the Crystallography Open Database and relaxing it with the learned potential PET-OMat"}, "values": {"host_band_gap_eV": 2.13, "stable_charges": [1, 0], "transition_levels": [{"charges": "+1/0", "above_valence_band_eV": 2.11, "below_conduction_band_eV": 0.02, "kind": "shallow donor"}], "formation_energy_with_fermi_level_at_valence_band_top_eV": {"+1": -1.29, "0": 0.81}, "formation_energy_with_fermi_level_in_mid_gap_eV": -0.23, "growth_for_these_energies": {"favours_the_defect": "most", "chemical_potentials_from_elements_at_0_K_eV": {"Cl": -2.4, "S": -1.92}, "in_equilibrium_with": ["the phases into which the crystal would decompose, in its place", "solid Sc₂S₃ from the Materials Project", "solid Sc₃S₄ (structure by analogy)", "solid ScSCl from OQMD"]}}, "ground_state": {"method": "r²SCAN", "program": "our DFT code", "energy_above_hull_meV_per_atom": 13, "magnetic_order": "none"}, "notes_on_the_results": {"notes": ["Aligned by the mean electrostatic potential, HSE06's valence-band top lies 0.27 eV below r²SCAN's, and its conduction-band bottom 0.28 eV above r²SCAN's, whose gap is 1.59 eV with the supercell's settings. Unless it is said below, a deep level stays put while those edges move, so its depth changes by that edge's shift.", "The level (+1/0) is shallow: no deeper state of its electron was found by a search that began in PBEsol, and a hydrogen-like model with a calculated band mass of 0.5 free-electron masses binds it by roughly 0.021 eV.", "At a charge of +1, it has 4 Sc at 2.72 Å, where S had 4 Sc at 2.57 Å.", "These energies put the crystal 13 meV per atom above its competing phases of other formulas, which is within the functional's error, so it is taken as level with them, which narrows the chemical potentials' range or fixes them.", "At a charge of −1 the extra electrons spread widely from each of the search's usual starting structures that settled in PBEsol, whose conduction band lies too low. So four distorted starting structures were relaxed again at a k-point where that band lies 0.20 eV higher. None gave a settled structure with those electrons localised in the gap. A DX centre isn't ruled out.", "Cl₂ is taken as no richer than at 1000 K and 1 bar, and all else is at 0 K. With the Fermi level less than 1.29 eV above the valence-band top its energy is below zero, so it would form until it had pushed the Fermi level back."]}, "run_times": {"this_property": ["Our DFT code, r²SCAN single point (5 atoms, 72 k-points): 5 s on 4 vCPUs (AMD EPYC).", "Our DFT code, HSE06 single point with band energies (5 atoms, 72 k-points, bands at 3 k-points): 80 s on 16 vCPUs (AMD EPYC).", "Our DFT code, r²SCAN single point with band energies (5 atoms, 243 k-points, bands at 4 k-points): 9 s on 4 vCPUs (AMD EPYC).", "Our DFT code, r²SCAN DFPT Γ-point phonons, permittivity and Born charges with their ground state (5 atoms, 144 k-points, further k-points of its own for the field's response): 17 s on 16 vCPUs (AMD EPYC).", "pydefect, finite-size charge corrections, 9 runs: 2 to 4 s each on 4 vCPUs, summing to 21 s.", "Its runs, timed or not, include those on the perfect crystal, and any on an element, but not those behind its hull of competing phases."]}}